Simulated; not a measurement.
{"formula": "Sr3Ti2MoO9", "space_group": "C2/m", "property": "infrared spectrum", "method": {"name": "r²SCAN+U (U = 1.4 eV on Ti and 2.7 eV on Mo), from the harmonic vibrations at Γ and the Born charges, with those charges from Berry phases, and with the electronic permittivity in PBEsol+U (U = 4.38 eV on Mo)", "program": "dft", "known_error": "In our tests of r²SCAN on 200 measured infrared and Raman lines of 41 crystals, half of the frequencies were within 1.6% and nine in ten within 7%, soft ones worst, but no intensity was compared with a measurement; none of those tests was on a magnet."}, "notes": ["By symmetry, the optical modes are 9Ag + 6Bg, seen in Raman spectra alone; and 11Au + 16Bu, seen in infrared spectra alone.", "Only a few kinds of bond are examined in naming a mode's motion, so it may also stretch others.", "The magnetic order has less symmetry than the atoms, and the modes are averaged over its domains, so any splitting that it causes is left out.", "The lines are at their harmonic, transverse frequencies. Stability away from Γ wasn't calculated. Intensities are areas, averaged over directions and for a mole of the formula as it's written. A relative one has the largest as 100, and is null where symmetry forbids the line. Brackets give the direction of the field that is absorbed. Only the main shares of the kinetic energy are given.", "The remaining notes are on the crystal's structure and ground state.", "The gap in r²SCAN+U may be too narrow, but a U on Mo or W can also open a gap in a crystal that is really a metal.", "r²SCAN+U can choose the wrong magnetic order, or give one to a crystal that really has none.", "With a U, an order of the d orbitals can distort a crystal far more than it really does."], "caution": "Some of these results are doubtful; see the notes after them.", "values": {"infrared_active_lines": 27, "strongest_line_cm-1": 283, "its_intensity_km_per_mol": 3827, "total_intensity_km_per_mol": 27788, "highest_polar_longitudinal_frequency_cm-1": 817, "lines": [{"frequency_cm-1": 91, "symmetry": "Bg", "relative_intensity": null, "raman_active": true, "kinetic_energy": "O 93%"}, {"frequency_cm-1": 95, "symmetry": "Au (∥ b)", "relative_intensity": 28, "raman_active": false, "kinetic_energy": "O 86%"}, {"frequency_cm-1": 100, "symmetry": "Bu (⊥ b)", "relative_intensity": 24, "raman_active": false, "kinetic_energy": "Sr 59%, O 35%"}, {"frequency_cm-1": 104, "symmetry": "Ag", "relative_intensity": null, "raman_active": true, "kinetic_energy": "Sr 92%"}, {"frequency_cm-1": 108, "symmetry": "Bu (⊥ b)", "relative_intensity": 4, "raman_active": false, "kinetic_energy": "Sr 50%, O 41%"}, {"frequency_cm-1": 110, "symmetry": "Ag", "relative_intensity": null, "raman_active": true, "kinetic_energy": "Sr 66%, O 28%"}, {"frequency_cm-1": 113, "symmetry": "Bu (⊥ b)", "relative_intensity": 28, "raman_active": false, "kinetic_energy": "Sr 57%, O 43%"}, {"frequency_cm-1": 113, "symmetry": "Bg", "relative_intensity": null, "raman_active": true, "kinetic_energy": "Sr 60%, O 38%"}, {"frequency_cm-1": 113, "symmetry": "Au (∥ b)", "relative_intensity": 0, "raman_active": false, "kinetic_energy": "O 83%"}, {"frequency_cm-1": 114, "symmetry": "Au (∥ b)", "relative_intensity": 7, "raman_active": false, "kinetic_energy": "Sr 71%, O 28%"}, {"frequency_cm-1": 117, "symmetry": "Bg", "relative_intensity": null, "raman_active": true, "kinetic_energy": "O 65%, Sr 34%"}, {"frequency_cm-1": 122, "symmetry": "Au (∥ b)", "relative_intensity": 27, "raman_active": false, "kinetic_energy": "Sr 52%, O 42%"}, {"frequency_cm-1": 125, "symmetry": "Bu (⊥ b)", "relative_intensity": 18, "raman_active": false, "kinetic_energy": "Sr 67%, O 28%"}, {"frequency_cm-1": 126, "symmetry": "Ag", "relative_intensity": null, "raman_active": true, "kinetic_energy": "O 62%, Sr 37%"}, {"frequency_cm-1": 136, "symmetry": "Bu (⊥ b)", "relative_intensity": 17, "raman_active": false, "kinetic_energy": "Sr 61%, O 25%"}, {"frequency_cm-1": 194, "symmetry": "Au (∥ b)", "relative_intensity": 74, "raman_active": false, "kinetic_energy": "O 49%, Ti 27%, Mo 17%"}, {"frequency_cm-1": 197, "symmetry": "Bu (⊥ b)", "relative_intensity": 75, "raman_active": false, "kinetic_energy": "O 49%, Ti 28%, Mo 15%"}, {"frequency_cm-1": 258, "symmetry": "Bu (⊥ b)", "relative_intensity": 69, "raman_active": false, "kinetic_energy": "O 65%, Ti 29%"}, {"frequency_cm-1": 262, "symmetry": "Au (∥ b)", "relative_intensity": 38, "raman_active": false, "kinetic_energy": "O 84%"}, {"frequency_cm-1": 274, "symmetry": "Au (∥ b)", "relative_intensity": 9, "raman_active": false, "kinetic_energy": "O 96%"}, {"frequency_cm-1": 283, "symmetry": "Bu (⊥ b)", "relative_intensity": 100, "raman_active": false, "kinetic_energy": "O 52%, Ti 40%", "motion": "stretches Ti–O"}, {"frequency_cm-1": 316, "symmetry": "Bu (⊥ b)", "relative_intensity": 3, "raman_active": false, "kinetic_energy": "Mo 48%, Ti 30%, O 19%"}, {"frequency_cm-1": 319, "symmetry": "Au (∥ b)", "relative_intensity": 2, "raman_active": false, "kinetic_energy": "Mo 50%, Ti 34%"}, {"frequency_cm-1": 325, "symmetry": "Bu (⊥ b)", "relative_intensity": 0, "raman_active": false, "kinetic_energy": "Mo 57%, O 23%, Ti 19%"}, {"frequency_cm-1": 328, "symmetry": "Ag", "relative_intensity": null, "raman_active": true, "kinetic_energy": "O 60%, Ti 40%"}, {"frequency_cm-1": 336, "symmetry": "Bg", "relative_intensity": null, "raman_active": true, "kinetic_energy": "O 81%, Ti 19%"}, {"frequency_cm-1": 370, "symmetry": "Ag", "relative_intensity": null, "raman_active": true, "kinetic_energy": "Ti 53%, O 46%"}, {"frequency_cm-1": 393, "symmetry": "Bg", "relative_intensity": null, "raman_active": true, "kinetic_energy": "Ti 75%, O 24%"}, {"frequency_cm-1": 410, "symmetry": "Ag", "relative_intensity": null, "raman_active": true, "kinetic_energy": "O 50%, Ti 48%"}, {"frequency_cm-1": 410, "symmetry": "Bu (⊥ b)", "relative_intensity": 0, "raman_active": false, "kinetic_energy": "O 93%"}, {"frequency_cm-1": 415, "symmetry": "Au (∥ b)", "relative_intensity": 0, "raman_active": false, "kinetic_energy": "O 96%"}, {"frequency_cm-1": 449, "symmetry": "Bu (⊥ b)", "relative_intensity": 5, "raman_active": false, "kinetic_energy": "O 88%"}, {"frequency_cm-1": 460, "symmetry": "Ag", "relative_intensity": null, "raman_active": true, "kinetic_energy": "O 56%, Ti 42%"}, {"frequency_cm-1": 512, "symmetry": "Bu (⊥ b)", "relative_intensity": 9, "raman_active": false, "kinetic_energy": "O 98%", "motion": "stretches Ti–O"}, {"frequency_cm-1": 518, "symmetry": "Au (∥ b)", "relative_intensity": 3, "raman_active": false, "kinetic_energy": "O 100%", "motion": "stretches Ti–O"}, {"frequency_cm-1": 554, "symmetry": "Bu (⊥ b)", "relative_intensity": 60, "raman_active": false, "kinetic_energy": "O 98%", "motion": "stretches Ti–O"}, {"frequency_cm-1": 562, "symmetry": "Au (∥ b)", "relative_intensity": 62, "raman_active": false, "kinetic_energy": "O 97%", "motion": "stretches Mo–O and Ti–O"}, {"frequency_cm-1": 564, "symmetry": "Bu (⊥ b)", "relative_intensity": 62, "raman_active": false, "kinetic_energy": "O 96%", "motion": "stretches Mo–O and Ti–O"}, {"frequency_cm-1": 580, "symmetry": "Bg", "relative_intensity": null, "raman_active": true, "kinetic_energy": "O 100%", "motion": "stretches Mo–O and Ti–O"}, {"frequency_cm-1": 630, "symmetry": "Ag", "relative_intensity": null, "raman_active": true, "kinetic_energy": "O 98%", "motion": "stretches Ti–O and Mo–O"}, {"frequency_cm-1": 816, "symmetry": "Ag", "relative_intensity": null, "raman_active": true, "kinetic_energy": "O 96%", "motion": "stretches Ti–O and Mo–O"}, {"frequency_cm-1": 817, "symmetry": "Bu (⊥ b)", "relative_intensity": 0, "raman_active": false, "kinetic_energy": "O 97%", "motion": "stretches Ti–O"}]}, "structure": {"cell": {"a": 9.687, "b": 5.559, "c": 6.848, "beta": 90.68}, "sites": [["Sr", "2a", 0, 0, 0], ["Sr", "4i", 0.3334, 0, 0.6704], ["Ti", "4i", 0.3325, 0, 0.164], ["Mo", "2c", 0, 0, 0.5], ["O", "2b", 0, 0.5, 0], ["O", "4e", 0.25, 0.25, 0], ["O", "4i", 0.1739, 0, 0.3296], ["O", "8j", 0.0809, 0.2522, 0.6713]], "relaxed_in": "r²SCAN+U (U = 1.4 eV on Ti and 2.7 eV on Mo)", "starting_structure": "a calculated one from the Alexandria database"}, "ground_state": {"method": "r²SCAN+U", "program": "dft", "energy_above_hull_meV_per_atom": 7, "magnetic_order": "antiferromagnetic"}, "notes_on_the_results": {"notes": ["HSE06 gave no electronic permittivity. The response to a field didn't converge with the k-points of our usual mesh, and no finer one was run. So PBEsol stood in for HSE06, with a U of 4.38 eV on Mo. In our tests PBEsol+U's value was 8 to 34% above HSE06's in seven magnets, and 81% in one with a narrow gap, so it doesn't compare well with another crystal's in HSE06.", "The Born charges, as means over directions and each element's atoms, are 2.56 for Sr, 7.12 for Ti, 5.42 for Mo and −3.04 for O. A line's dipole needn't follow from the mean Born charges, since their principal values run from 3.94 to 6.22 for Mo and from −5.61 to −1.61 for O.", "The remaining notes are on the crystal's structure and ground state.", "The crystal's relaxation began in space group P-3m1 with 15 atoms in the primitive cell, and didn't keep that symmetry."]}, "run_times": {"this_property": ["r²SCAN+U finite-difference Γ-point phonons with their ground state (30 atoms, 120 k-points, spin-polarised): 54 min on 16 vCPUs (AMD EPYC).", "r²SCAN+U single point with Berry-phase polarisation, 46 runs (30 atoms, 175 k-points, spin-polarised): 47 s to 3.3 min each on 16 vCPUs, summing to 1.8 h.", "HSE06 single point (30 atoms, 24 k-points, spin-polarised): 36 min on 16 vCPUs (AMD EPYC).", "HSE06 DFPT permittivity and Born charges with their ground state (30 atoms, 24 k-points, spin-polarised): 73 min on 32 vCPUs (Intel Xeon).", "PBEsol+U single point, 6 runs (30 atoms, spin-polarised): from 10 s (24 k-points) to 27 s (120 k-points) on 16 vCPUs (AMD EPYC), summing to 84 s.", "PBEsol+U search for the lowest filling of the orbitals (30 atoms, 8 k-points, spin-polarised, light settings): 85 s on 4 vCPUs (AMD EPYC).", "PBEsol+U single point with band energies, 3 runs (30 atoms, 120 k-points, spin-polarised): from 31 s (bands at 30 k-points) to 80 s (bands at 217 k-points) on 16 vCPUs (AMD EPYC), summing to 2.5 min.", "PBEsol+U DFPT permittivity and Born charges with their ground state (30 atoms, 120 k-points, further k-points of its own for the field's response, spin-polarised): 8.7 min on 16 vCPUs (AMD EPYC).", "Together these used 96 vCPU-hours."]}}